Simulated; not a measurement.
{"formula": "MnCo3As4", "space_group": "P2/m", "property": "plasma frequency and Fermi velocity", "method": {"name": "r²SCAN", "program": "The DFT code and BoltzTraP2 26.3.1", "known_error": "In our tests on 28 metals, its plasma frequencies missed the measured ones by 13% in the median and were mostly too high, most of all in the magnets Fe and FeSn, at 1.7 and 2.6 times the measured."}, "notes": ["BoltzTraP2 interpolated the bands from 1245 irreducible k-points. The sums over the Fermi surface are at 300 K, without spin–orbit coupling. The plasma frequency is Drude's, unscreened. All electrons are taken to have one mean free path λ, which isn't calculated. Correlations that make electrons heavier are left out.", "These are the figures of the magnetic order that is given, and can change much with that order.", "The remaining notes are on the crystal's structure and ground state.", "r²SCAN puts the magnetic metals Cr, Fe and Co too low in energy beside many of their compounds, so one that has been made can seem unstable, most of all where that element is among its competing phases.", "r²SCAN can give a metal moments that are too large, or that the real one lacks, and can choose the wrong order."], "caution": "The crystal's structure or ground state is in some doubt; see the notes after the results.", "structure": {"cell": {"a": 5.144, "b": 3.639, "c": 6.24, "beta": 90.21}, "sites": [["Mn", "1a", 0, 0, 0], ["Co", "1d", 0.5, 0, 0], ["Co", "1f", 0, 0.5, 0.5], ["Co", "1h", 0.5, 0.5, 0.5], ["As", "2m", 0.2652, 0, 0.6546], ["As", "2n", 0.2784, 0.5, 0.1724]], "relaxed_in": "r²SCAN", "starting_structure": "a calculated one from the Open Quantum Materials Database"}, "values": {"plasma_frequency_eV": 4.4, "rms_fermi_velocity_1e5_m_per_s": 5.25, "resistivity_times_mean_free_path_1e-16_ohm_m2": 14.3, "lowest_plasma_frequency_eV": 4.0, "highest_plasma_frequency_eV": 4.95, "resistivity_times_mean_free_path_along_best_axis_1e-16_ohm_m2": 11.0, "resistivity_times_mean_free_path_along_worst_axis_1e-16_ohm_m2": 17.5, "spin_polarisation_of_current_percent": 51}, "ground_state": {"method": "r²SCAN", "program": "dft", "energy_above_hull_meV_per_atom": 62, "magnetic_order": "ferromagnetic"}, "notes_on_the_results": {"notes": ["The plasma frequency is 4.95 eV along b, 4.19 at 9° from [101] and 4.00 at 2° from [10−1], with a root mean square of 4.40.", "The resistivity times λ is 11.0 × 10⁻¹⁶ Ω m² along b, 16.3 at 10° from [101] and 17.5 along [10−1], with a harmonic mean of 14.3.", "The mean plasma frequency is 3.82 eV for the majority spin and 2.18 eV for the minority spin, which add in squares. In these sums the two spins have 0.23 and 0.16 states per eV and atom, with root-mean-square velocities of 5.95 and 4.05 × 10⁵ m/s. With one relaxation time, the current's spin polarisation is 51%, in favour of the majority spin.", "The remaining notes are on the crystal's structure and ground state.", "The crystal's relaxation moved far from the starting structure.", "The crystal's relaxation began in space group Pm with 8 atoms in the primitive cell, and ended within 0.03 Å of the higher symmetry of space group P2/m."]}, "run_times": {"this_property": ["r²SCAN single point with band energies, 6 runs (8 atoms, 720 k-points, spin-polarised): from 42 s (bands at 320 k-points) to 73 s (bands at 490 k-points) on 16 vCPUs, summing to 5.6 min.", "BoltzTraP2, band interpolation and Boltzmann transport, 3 runs (8 atoms): from 12 s (11 bands, 180 irreducible k-points) to 21 s (12 bands, 1,245 irreducible k-points) on 4 vCPUs (AMD EPYC), summing to 46 s.", "Together these used 93 vCPU-minutes."]}}